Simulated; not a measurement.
{"material": "monolayer MoSSe (Se side down) on HfTe₂", "family": "contacts to monolayer semiconductors", "design": {"channel": "Se-down-MoSSe", "contact": "HfTe2", "face": null}, "system": "monolayer MoSSe (Se side down) on HfTe₂", "channel": "MoSSe (Se side down)", "contact": "HfTe₂", "contact_structure": "1T", "contact_face": "(0001)", "method": "One unstrained sheet on a slab of the contact, relaxed in r²SCAN+rVV10 by our DFT code, with 0.1 eV of Gaussian smearing, from a structure that the learned potential PET-MAD had chosen and relaxed. The free sheet's HSE06 band edges, with spin–orbit shifts from r²SCAN in VASP, are placed by the electrostatic potential at the sheet's innermost atoms. The values are the cells' weighted mean.", "check_against_measurements": {"summary": "Against published spectra of 18 monolayers on clean conductors (such as those of Bruix et al.), hole barriers were 0.20 eV off (root mean square, and 0.64 at worst), and the change from one channel to another 0.13 eV off, while three monolayer transistors' electron barriers (Xing et al. and Liu et al.) were 0.16 to 0.63 eV under the calculated ones. The change from one contact to another is much less sure: in those spectra it was 0.23 eV off, no better than predicting no change (0.20), and in devices, mostly of thicker flakes that were calculated as one sheet, it was 0.34 eV off against 0.42, a gain that rests on one laboratory's series, with only 5 of 14 large calculated changes measured at half their size or more. One more measured contact gave no result, as its relaxation didn't settle. A later comparison, with one spectrum each of MoSSe, WSSe, PtTe₂, phosphorene, arsenene and PbI₂ (such as that of Sakano et al.), was worse: their hole barriers were 0.38 eV off (0.73 for phosphorene), and a change of channel 0.41 eV, against 0.73 for predicting none. Beyond those, only the dichalcogenides of Mo and W, PtSe₂, InSe and GaSe were compared. The other properties, the metallic compounds and most of the other contacts weren't.", "properties": {"electron barrier": {"bar": "missed, with an error of 0.23 eV in a change of contact in spectra, against 0.20 for predicting no change, though it met the bar in devices and, over all the spectra, for a change of channel", "least_change_taken_as_resolved": "0.45 eV"}, "hole barrier": {"bar": "missed, with an error of 0.23 eV in a change of contact in spectra, against 0.20 for predicting no change, though it met the bar in devices and, over all the spectra, for a change of channel", "least_change_taken_as_resolved": "0.45 eV"}}, "failed": {"a barrier's change between two contacts, against spectra": "an error in a change of 0.23 eV, against a bar of 0.40 and 0.20 for predicting no change, though it beat that against devices"}}, "limits": "This is an ideal, clean and static contact to an undoped sheet, unlike a metal that is evaporated straight onto one. The free sheet's edges are moved rigidly, which leaves out the contact's screening of the gap and the mixing of their states. Barriers read from transistors can be far lower. Only pure Fe, Co and Ni have spin, and no charge density wave is looked for, though a contact's free top layer can relax into one. The sheet can shift one thin slab's work function by up to about 0.3 eV.", "notes": ["its edges are moved with the potential at its middle, so once carriers enter a band that lies on one side, the barriers can be off by about 0.3 eV"], "definitions": "The electron barrier is the sheet's conduction edge less the Fermi level, and the hole barrier the Fermi level less its valence edge. The spacing is between the two facing planes of atoms. The work of separation parts the two without letting either relax.", "free_sheet": {"structure": "Janus 2H", "lattice_A": [3.237, 3.237], "ionisation_energy_eV": 5.588, "electron_affinity_eV": 3.641}, "values": {"electron_barrier_eV": 1.207, "hole_barrier_eV": 0.74, "work_function_of_slab_underside_eV": 4.884, "vacuum_level_change_on_adding_sheet_eV": 0.707, "rigid_work_of_separation_J_per_m2": 0.267, "spacing_between_outer_planes_A": 3.605}, "cells": [{"contact_thickness": "2 layers", "contact_strains": [-0.0215, -0.0215], "area_A2": 117.94, "weight": 0.532, "values": {"electron_barrier_eV": 1.15, "hole_barrier_eV": 0.797, "work_function_of_slab_underside_eV": 4.822, "vacuum_level_change_on_adding_sheet_eV": 0.712, "rigid_work_of_separation_J_per_m2": 0.273, "spacing_between_outer_planes_A": 3.61}, "largest_force_eV_per_A": 0.019, "structure_from_learned_potential": {"cell_A": [[-3.237, 11.212, 0.0], [-8.092, -8.409, 0.0], [0.0, 0.0, 31.526]], "symbols": ["Mo", "S", "Se", "Mo", "S", "Se", "Mo", "S", "Se", "Mo", "S", "Se", "Mo", "S", "Se", "Mo", "S", "Se", "Mo", "S", "Se", "Mo", "S", "Se", "Mo", "S", "Se", "Mo", "S", "Se", "Mo", "S", "Se", "Mo", "S", "Se", "Mo", "S", "Se", "Te", "Te", "Te", "Te", "Te", "Te", "Te", "Te", "Te", "Hf", "Hf", "Hf", "Hf", "Hf", "Hf", "Hf", "Hf", "Hf", "Te", "Te", "Te", "Te", "Te", "Te", "Te", "Te", "Te", "Te", "Te", "Te", "Te", "Te", "Te", "Te", "Te", "Te", "Hf", "Hf", "Hf", "Hf", "Hf", "Hf", "Hf", "Hf", "Hf", "Te", "Te", "Te", "Te", "Te", "Te", "Te", "Te", "Te"], "positions_A": [[-7.574, -6.329, 22.97], [-7.576, -4.465, 24.506], [-7.564, -4.454, 21.293], [-9.191, -3.528, 22.978], [-9.2, -1.664, 24.513], [-9.179, -1.658, 21.302], [-10.81, -0.726, 22.976], [-10.814, 1.144, 24.507], [-10.808, 1.143, 21.295], [-5.952, -3.527, 22.986], [-5.955, -1.663, 24.526], [-5.947, -1.65, 21.322], [-7.573, -0.727, 22.999], [-7.582, 1.148, 24.523], [-7.569, 1.135, 21.318], [-9.194, 2.078, 22.982], [-9.196, 3.952, 24.504], [-9.19, 3.942, 21.29], [-4.335, -0.72, 23.002], [-4.335, 1.153, 24.525], [-4.345, 1.147, 21.321], [-5.96, 2.081, 22.998], [-5.959, 3.958, 24.512], [-5.96, 3.94, 21.301], [-7.576, 4.883, 22.976], [-7.57, 6.75, 24.508], [-7.568, 6.758, 21.297], [-1.099, -0.719, 22.978], [-1.097, 1.149, 24.506], [-1.107, 1.152, 21.292], [-2.72, 2.084, 22.985], [-2.721, 3.954, 24.508], [-2.721, 3.95, 21.296], [-4.34, 4.885, 22.976], [-4.337, 6.752, 24.505], [-4.336, 6.754, 21.289], [-5.952, 7.689, 22.979], [-5.946, 9.553, 24.515], [-5.96, 9.567, 21.306], [-2.156, 7.482, 17.606], [-4.842, 4.671, 17.605], [-1.074, 3.735, 17.606], [-7.542, 1.88, 17.597], [-3.763, 0.926, 17.596], [0.009, 0.0, 17.604], [-6.478, -1.869, 17.595], [-5.932, 8.399, 17.604], [-8.63, 5.607, 17.604], [-2.688, 5.29, 15.818], [-5.381, 2.483, 15.816], [-1.609, 1.547, 15.814], [-8.089, -0.311, 15.816], [-4.312, -1.26, 15.816], [-3.774, 9.025, 15.817], [-7.011, -4.057, 15.814], [-6.467, 6.215, 15.817], [-9.164, 3.422, 15.813], [-8.627, -2.491, 14.028], [-3.227, 3.114, 14.028], [-7.547, -6.232, 14.024], [-5.928, 0.308, 14.029], [-2.154, -0.629, 14.027], [-9.708, 1.244, 14.027], [-4.85, -3.434, 14.028], [-4.31, 6.848, 14.03], [-7.004, 4.044, 14.026], [-2.158, 7.475, 10.574], [-4.855, 4.672, 10.574], [-1.079, 3.737, 10.574], [-7.552, 1.869, 10.574], [-3.776, 0.934, 10.574], [0.0, 0.0, 10.574], [-6.473, -1.869, 10.574], [-5.934, 8.409, 10.574], [-8.631, 5.606, 10.574], [-2.697, 5.295, 8.788], [-5.394, 2.492, 8.788], [-1.618, 1.557, 8.788], [-8.092, -0.311, 8.788], [-4.316, -1.246, 8.788], [-3.776, 9.032, 8.788], [-7.013, -4.049, 8.788], [-6.473, 6.229, 8.788], [-9.17, 3.426, 8.788], [-8.631, -2.492, 7.0], [-3.237, 3.114, 7.0], [-7.552, -6.229, 7.0], [-5.934, 0.311, 7.0], [-2.158, -0.623, 7.0], [-9.71, 1.246, 7.0], [-4.855, -3.426, 7.0], [-4.316, 6.852, 7.0], [-7.013, 4.049, 7.0]]}, "structure_after_dft": {"cell_A": [[-3.237, 11.212, 0.0], [-8.092, -8.409, 0.0], [0.0, 0.0, 31.526]], "symbols": ["Mo", "S", "Se", "Mo", "S", "Se", "Mo", "S", "Se", "Mo", "S", "Se", "Mo", "S", "Se", "Mo", "S", "Se", "Mo", "S", "Se", "Mo", "S", "Se", "Mo", "S", "Se", "Mo", "S", "Se", "Mo", "S", "Se", "Mo", "S", "Se", "Mo", "S", "Se", "Te", "Te", "Te", "Te", "Te", "Te", "Te", "Te", "Te", "Hf", "Hf", "Hf", "Hf", "Hf", "Hf", "Hf", "Hf", "Hf", "Te", "Te", "Te", "Te", "Te", "Te", "Te", "Te", "Te", "Te", "Te", "Te", "Te", "Te", "Te", "Te", "Te", "Te", "Hf", "Hf", "Hf", "Hf", "Hf", "Hf", "Hf", "Hf", "Hf", "Te", "Te", "Te", "Te", "Te", "Te", "Te", "Te", "Te"], "positions_A": [[-7.571, -6.326, 22.876], [-7.573, -4.462, 24.403], [-7.562, -4.454, 21.187], [-9.19, -3.528, 22.878], [-9.199, -1.664, 24.408], [-9.174, -1.659, 21.193], [-10.806, -0.724, 22.873], [-10.809, 1.143, 24.401], [-10.805, 1.147, 21.183], [-5.948, -3.524, 22.89], [-5.95, -1.662, 24.426], [-5.943, -1.647, 21.22], [-7.57, -0.726, 22.905], [-7.58, 1.148, 24.423], [-7.568, 1.135, 21.215], [-9.192, 2.08, 22.886], [-9.192, 3.954, 24.401], [-9.19, 3.944, 21.184], [-4.331, -0.717, 22.908], [-4.332, 1.157, 24.426], [-4.347, 1.149, 21.219], [-5.959, 2.084, 22.904], [-5.956, 3.964, 24.407], [-5.964, 3.94, 21.192], [-7.574, 4.888, 22.878], [-7.564, 6.754, 24.404], [-7.57, 6.762, 21.186], [-1.094, -0.717, 22.88], [-1.094, 1.151, 24.403], [-1.106, 1.154, 21.187], [-2.719, 2.087, 22.889], [-2.721, 3.958, 24.402], [-2.722, 3.948, 21.184], [-4.339, 4.887, 22.873], [-4.333, 6.754, 24.395], [-4.335, 6.756, 21.174], [-5.949, 7.693, 22.877], [-5.94, 9.555, 24.411], [-5.958, 9.574, 21.198], [-2.162, 7.48, 17.59], [-4.844, 4.672, 17.591], [-1.074, 3.734, 17.586], [-7.55, 1.879, 17.577], [-3.763, 0.928, 17.575], [0.003, -0.0, 17.585], [-6.481, -1.875, 17.575], [-5.935, 8.397, 17.588], [-8.633, 5.601, 17.585], [-2.692, 5.296, 15.805], [-5.387, 2.492, 15.804], [-1.612, 1.556, 15.795], [-8.094, -0.308, 15.804], [-4.314, -1.252, 15.804], [-3.778, 9.032, 15.803], [-7.012, -4.053, 15.796], [-6.472, 6.223, 15.804], [-9.17, 3.427, 15.794], [-8.631, -2.49, 14.021], [-3.233, 3.117, 14.021], [-7.55, -6.23, 14.012], [-5.932, 0.31, 14.025], [-2.158, -0.627, 14.021], [-9.712, 1.243, 14.02], [-4.851, -3.43, 14.021], [-4.314, 6.85, 14.024], [-7.007, 4.046, 14.02], [-2.158, 7.475, 10.736], [-4.855, 4.672, 10.736], [-1.079, 3.737, 10.736], [-7.552, 1.869, 10.736], [-3.776, 0.934, 10.736], [0.0, 0.0, 10.736], [-6.473, -1.869, 10.736], [-5.934, 8.409, 10.736], [-8.631, 5.606, 10.736], [-2.697, 5.295, 8.958], [-5.394, 2.492, 8.958], [-1.618, 1.557, 8.958], [-8.092, -0.311, 8.958], [-4.316, -1.246, 8.958], [-3.776, 9.032, 8.958], [-7.013, -4.049, 8.958], [-6.473, 6.229, 8.958], [-9.17, 3.426, 8.958], [-8.631, -2.492, 7.173], [-3.237, 3.114, 7.173], [-7.552, -6.229, 7.173], [-5.934, 0.311, 7.173], [-2.158, -0.623, 7.173], [-9.71, 1.246, 7.173], [-4.855, -3.426, 7.173], [-4.316, 6.852, 7.173], [-7.013, 4.049, 7.173]]}}, {"contact_thickness": "2 layers", "contact_strains": [0.0244, 0.0244], "area_A2": 172.38, "weight": 0.468, "values": {"electron_barrier_eV": 1.271, "hole_barrier_eV": 0.676, "work_function_of_slab_underside_eV": 4.955, "vacuum_level_change_on_adding_sheet_eV": 0.7, "rigid_work_of_separation_J_per_m2": 0.26, "spacing_between_outer_planes_A": 3.598}, "largest_force_eV_per_A": 0.015, "structure_from_learned_potential": {"cell_A": [[-1.618, -14.015, 0.0], [11.328, -8.409, 0.0], [0.0, 0.0, 31.134]], "symbols": ["Mo", "S", "Se", "Mo", "S", "Se", "Mo", "S", "Se", "Mo", "S", "Se", "Mo", "S", "Se", "Mo", "S", "Se", "Mo", "S", "Se", "Mo", "S", "Se", "Mo", "S", "Se", "Mo", "S", "Se", "Mo", "S", "Se", "Mo", "S", "Se", "Mo", "S", "Se", "Mo", "S", "Se", "Mo", "S", "Se", "Mo", "S", "Se", "Mo", "S", "Se", "Mo", "S", "Se", "Mo", "S", "Se", "Te", "Te", "Te", "Te", "Te", "Te", "Te", "Te", "Te", "Te", "Te", "Te", "Hf", "Hf", "Hf", "Hf", "Hf", "Hf", "Hf", "Hf", "Hf", "Hf", "Hf", "Hf", "Te", "Te", "Te", "Te", "Te", "Te", "Te", "Te", "Te", "Te", "Te", "Te", "Te", "Te", "Te", "Te", "Te", "Te", "Te", "Te", "Te", "Te", "Te", "Te", "Hf", "Hf", "Hf", "Hf", "Hf", "Hf", "Hf", "Hf", "Hf", "Hf", "Hf", "Hf", "Te", "Te", "Te", "Te", "Te", "Te", "Te", "Te", "Te", "Te", "Te", "Te"], "positions_A": [[12.256, -35.897, 22.541], [12.247, -34.03, 24.07], [12.265, -34.028, 20.856], [10.637, -33.093, 22.534], [10.642, -31.229, 24.068], [10.636, -31.218, 20.852], [9.022, -30.29, 22.551], [9.03, -28.436, 24.103], [9.014, -28.402, 20.895], [17.112, -38.701, 22.549], [17.102, -36.846, 24.101], [17.13, -36.815, 20.893], [15.494, -35.899, 22.568], [15.474, -34.034, 24.105], [15.516, -34.027, 20.897], [13.874, -33.096, 22.554], [13.866, -31.223, 24.077], [13.884, -31.233, 20.865], [12.257, -30.29, 22.538], [12.269, -28.427, 24.076], [12.244, -28.412, 20.862], [10.64, -27.486, 22.57], [10.655, -25.621, 24.108], [10.618, -25.609, 20.901], [9.019, -24.683, 22.604], [9.024, -22.8, 24.113], [9.009, -22.831, 20.906], [18.732, -35.897, 22.595], [18.728, -34.031, 24.134], [18.733, -34.024, 20.93], [17.111, -33.096, 22.601], [17.1, -31.211, 24.11], [17.12, -31.245, 20.904], [15.491, -30.292, 22.556], [15.49, -28.413, 24.069], [15.494, -28.434, 20.855], [13.874, -27.486, 22.535], [13.882, -25.622, 24.068], [13.865, -25.611, 20.853], [12.256, -24.682, 22.556], [12.262, -22.811, 24.081], [12.245, -22.815, 20.869], [10.636, -21.88, 22.561], [10.64, -20.002, 24.073], [10.633, -20.022, 20.859], [9.018, -19.078, 22.543], [9.019, -17.213, 24.075], [9.025, -17.204, 20.863], [18.727, -30.291, 22.579], [18.725, -28.405, 24.081], [18.731, -28.442, 20.869], [17.109, -27.488, 22.537], [17.105, -25.621, 24.066], [17.121, -25.617, 20.851], [15.494, -24.685, 22.533], [15.483, -22.826, 24.074], [15.507, -22.806, 20.863], [0.025, 0.006, 17.204], [-0.793, -7.013, 17.203], [1.643, -3.745, 17.203], [0.827, -10.742, 17.209], [3.256, -7.473, 17.207], [5.68, -4.203, 17.206], [2.443, -14.485, 17.207], [4.864, -11.206, 17.204], [7.303, -7.927, 17.204], [6.479, -14.95, 17.202], [8.915, -11.678, 17.195], [8.108, -18.678, 17.207], [1.906, -1.406, 15.506], [1.102, -8.412, 15.505], [3.53, -5.145, 15.501], [2.71, -12.147, 15.506], [5.148, -8.875, 15.507], [7.575, -5.6, 15.502], [4.328, -15.885, 15.501], [6.756, -12.612, 15.506], [9.193, -9.338, 15.51], [8.379, -16.346, 15.504], [10.81, -13.084, 15.508], [10.002, -20.083, 15.507], [0.557, -13.08, 13.81], [1.365, -6.073, 13.809], [2.173, -16.817, 13.806], [2.987, -9.808, 13.81], [5.416, -6.539, 13.807], [6.222, -17.28, 13.806], [4.601, -13.543, 13.808], [7.033, -10.273, 13.811], [7.844, -21.02, 13.81], [8.648, -14.01, 13.81], [11.076, -10.744, 13.811], [10.268, -17.749, 13.81], [0.0, 0.0, 10.403], [-0.809, -7.008, 10.403], [1.618, -3.737, 10.403], [0.809, -10.745, 10.403], [3.237, -7.475, 10.403], [5.664, -4.204, 10.403], [2.428, -14.482, 10.403], [4.855, -11.212, 10.403], [7.282, -7.942, 10.403], [6.473, -14.95, 10.403], [8.901, -11.679, 10.403], [8.092, -18.687, 10.403], [1.888, -1.402, 8.703], [1.079, -8.409, 8.703], [3.506, -5.139, 8.703], [2.697, -12.146, 8.703], [5.125, -8.876, 8.703], [7.552, -5.606, 8.703], [4.316, -15.884, 8.703], [6.743, -12.614, 8.703], [9.17, -9.343, 8.703], [8.361, -16.351, 8.703], [10.789, -13.081, 8.703], [9.98, -20.088, 8.703], [0.539, -13.081, 7.0], [1.349, -6.073, 7.0], [2.158, -16.818, 7.0], [2.967, -9.811, 7.0], [5.394, -6.54, 7.0], [6.204, -17.285, 7.0], [4.585, -13.548, 7.0], [7.013, -10.278, 7.0], [7.822, -21.023, 7.0], [8.631, -14.015, 7.0], [11.059, -10.745, 7.0], [10.249, -17.752, 7.0]]}, "structure_after_dft": {"cell_A": [[-1.618, -14.015, 0.0], [11.328, -8.409, 0.0], [0.0, 0.0, 31.134]], "symbols": ["Mo", "S", "Se", "Mo", "S", "Se", "Mo", "S", "Se", "Mo", "S", "Se", "Mo", "S", "Se", "Mo", "S", "Se", "Mo", "S", "Se", "Mo", "S", "Se", "Mo", "S", "Se", "Mo", "S", "Se", "Mo", "S", "Se", "Mo", "S", "Se", "Mo", "S", "Se", "Mo", "S", "Se", "Mo", "S", "Se", "Mo", "S", "Se", "Mo", "S", "Se", "Mo", "S", "Se", "Mo", "S", "Se", "Te", "Te", "Te", "Te", "Te", "Te", "Te", "Te", "Te", "Te", "Te", "Te", "Hf", "Hf", "Hf", "Hf", "Hf", "Hf", "Hf", "Hf", "Hf", "Hf", "Hf", "Hf", "Te", "Te", "Te", "Te", "Te", "Te", "Te", "Te", "Te", "Te", "Te", "Te", "Te", "Te", "Te", "Te", "Te", "Te", "Te", "Te", "Te", "Te", "Te", "Te", "Hf", "Hf", "Hf", "Hf", "Hf", "Hf", "Hf", "Hf", "Hf", "Hf", "Hf", "Hf", "Te", "Te", "Te", "Te", "Te", "Te", "Te", "Te", "Te", "Te", "Te", "Te"], "positions_A": [[12.257, -35.896, 22.473], [12.247, -34.027, 23.993], [12.267, -34.029, 20.774], [10.639, -33.091, 22.461], [10.646, -31.23, 23.991], [10.638, -31.214, 20.772], [9.025, -30.288, 22.483], [9.036, -28.438, 24.036], [9.016, -28.395, 20.825], [17.116, -38.699, 22.486], [17.104, -36.847, 24.035], [17.133, -36.812, 20.823], [15.495, -35.9, 22.506], [15.472, -34.035, 24.037], [15.521, -34.029, 20.826], [13.875, -33.096, 22.486], [13.866, -31.225, 24.005], [13.888, -31.231, 20.788], [12.26, -30.289, 22.47], [12.273, -28.429, 24.006], [12.245, -28.407, 20.79], [10.644, -27.483, 22.512], [10.661, -25.619, 24.046], [10.616, -25.605, 20.836], [9.022, -24.68, 22.551], [9.028, -22.793, 24.049], [9.004, -22.832, 20.841], [18.735, -35.897, 22.539], [18.73, -34.03, 24.074], [18.735, -34.022, 20.871], [17.11, -33.094, 22.546], [17.1, -31.209, 24.046], [17.121, -31.247, 20.837], [15.492, -30.291, 22.495], [15.492, -28.413, 24.002], [15.494, -28.433, 20.785], [13.877, -27.485, 22.474], [13.886, -25.619, 24.001], [13.864, -25.61, 20.784], [12.258, -24.679, 22.497], [12.265, -22.805, 24.011], [12.242, -22.817, 20.795], [10.637, -21.876, 22.497], [10.644, -19.996, 23.998], [10.629, -20.022, 20.78], [9.02, -19.075, 22.475], [9.025, -17.212, 24.002], [9.024, -17.2, 20.785], [18.727, -30.287, 22.521], [18.729, -28.4, 24.012], [18.727, -28.442, 20.797], [17.111, -27.486, 22.475], [17.109, -25.619, 23.997], [17.121, -25.615, 20.78], [15.495, -24.683, 22.47], [15.483, -22.823, 24.004], [15.509, -22.807, 20.787], [0.02, 0.009, 17.201], [-0.803, -7.02, 17.205], [1.636, -3.747, 17.203], [0.818, -10.742, 17.213], [3.243, -7.476, 17.211], [5.673, -4.203, 17.213], [2.436, -14.482, 17.21], [4.848, -11.205, 17.205], [7.29, -7.927, 17.202], [6.468, -14.953, 17.206], [8.904, -11.68, 17.192], [8.102, -18.681, 17.21], [1.899, -1.404, 15.506], [1.089, -8.411, 15.502], [3.52, -5.144, 15.505], [2.698, -12.146, 15.503], [5.131, -8.872, 15.505], [7.562, -5.596, 15.505], [4.316, -15.885, 15.505], [6.74, -12.613, 15.507], [9.18, -9.336, 15.508], [8.364, -16.349, 15.505], [10.798, -13.087, 15.508], [9.99, -20.08, 15.504], [0.546, -13.08, 13.801], [1.356, -6.075, 13.802], [2.165, -16.82, 13.8], [2.974, -9.809, 13.8], [5.404, -6.538, 13.8], [6.209, -17.282, 13.799], [4.588, -13.547, 13.802], [7.019, -10.275, 13.808], [7.831, -21.019, 13.804], [8.635, -14.014, 13.807], [11.066, -10.746, 13.809], [10.256, -17.75, 13.8], [0.0, 0.0, 10.52], [-0.809, -7.008, 10.52], [1.618, -3.737, 10.52], [0.809, -10.745, 10.52], [3.237, -7.475, 10.52], [5.664, -4.204, 10.52], [2.428, -14.482, 10.52], [4.855, -11.212, 10.52], [7.282, -7.942, 10.52], [6.473, -14.95, 10.52], [8.901, -11.679, 10.52], [8.092, -18.687, 10.52], [1.888, -1.402, 8.819], [1.079, -8.409, 8.819], [3.506, -5.139, 8.819], [2.697, -12.146, 8.819], [5.125, -8.876, 8.819], [7.552, -5.606, 8.819], [4.316, -15.884, 8.819], [6.743, -12.614, 8.819], [9.17, -9.343, 8.819], [8.361, -16.351, 8.819], [10.789, -13.081, 8.819], [9.98, -20.088, 8.819], [0.539, -13.081, 7.116], [1.349, -6.073, 7.116], [2.158, -16.818, 7.116], [2.967, -9.811, 7.116], [5.394, -6.54, 7.116], [6.204, -17.285, 7.116], [4.585, -13.548, 7.116], [7.013, -10.278, 7.116], [7.822, -21.023, 7.116], [8.631, -14.015, 7.116], [11.059, -10.745, 7.116], [10.249, -17.752, 7.116]]}}], "notes_on_the_results": {"notes": ["the sheet is polar, so its ionisation energy and affinity are those of the side that faces the contact; on the free sheet's far side the vacuum level differs from that side's by +0.74 eV, in r²SCAN"]}, "run_times": ["starting structure from the learned potential PET-MAD, 2 runs (93 to 129 atoms): 31 to 39 s each on 16 vCPUs (AMD EPYC).", "r²SCAN+rVV10 relaxation in our DFT code (93 atoms): 2,103 s on 16 vCPUs (AMD EPYC).", "r²SCAN+rVV10 single point in our DFT code, 2 runs (93 to 129 atoms): 265 to 294 s each on 60 vCPUs (AMD EPYC).", "r²SCAN+rVV10 single points on the whole and its two parts in our DFT code (93 atoms): 251 s on 16 vCPUs (AMD EPYC).", "r²SCAN+rVV10 relaxation in our DFT code (129 atoms): 1,014 s on 60 vCPUs (AMD EPYC).", "r²SCAN+rVV10 single points on the whole and its two parts in our DFT code (129 atoms): 324 s on 60 vCPUs (Intel Xeon)."]}